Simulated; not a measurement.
{"material": "amorphous Ge₄₇As₈Se₄₅", "nominal_atomic_percent": {"As": 8.0, "Ge": 47.0, "Se": 45.0}, "how_its_cells_were_made": "A learned potential (a NEP) cooled 6 melts of about 100 atoms (starting temperature 1200 K) at 0.7 K/ps, under 0.3 GPa, and another, PET-MAD, annealed them. VASP, in r²SCAN+rVV10 without spin, then relaxed each glass's atoms and volume at 0 K. The melts were cooled under a load, which was chosen to bring six trial glasses near their measured densities. So fast a quench leaves more disorder than a real glass has, and the composition may really crystallise or unmix.", "cell": "Number 1 of 6. One cell's values scatter about the glass's.", "atoms_in_the_cell": {"As": 8, "Ge": 47, "Se": 45}, "structure": {"method": "A learned potential's quench, last relaxed in r²SCAN+rVV10 by our DFT code.", "cubic_cell_side_angstrom": 13.752, "positions_angstrom": {"As": [[5.79, 6.25, 2.65], [6.08, 10.0, 4.3], [0.82, 3.24, 2.64], [12.86, 4.21, 4.15], [11.39, 8.26, 1.89], [12.19, 4.96, 8.64], [2.97, 4.55, 2.73], [8.15, 6.02, 1.9]], "Ge": [[0.57, 10.46, 12.66], [6.0, 7.58, 4.77], [11.47, 13.54, 9.96], [5.09, 8.42, 1.6], [10.28, 6.2, 12.12], [1.82, 11.91, 8.76], [11.86, 8.89, 9.74], [2.93, 9.62, 11.9], [13.53, 12.48, 7.09], [3.42, 0.01, 3.06], [8.3, 5.15, 13.26], [9.3, 4.62, 3.75], [1.19, 0.59, 11.67], [12.63, 6.64, 3.58], [9.35, 8.02, 4.87], [2.25, 6.05, 4.6], [4.65, 1.27, 8.62], [7.3, 9.87, 1.89], [6.34, 11.17, 11.94], [11.94, 4.65, 11.07], [8.85, 2.84, 9.89], [8.59, 12.02, 1.42], [11.94, 10.75, 2.19], [3.95, 7.05, 6.1], [0.92, 4.4, 5.89], [9.04, 8.19, 2.47], [11.16, 9.81, 7.22], [0.34, 0.14, 5.03], [8.48, 2.62, 13.61], [4.23, 5.02, 9.09], [3.45, 8.68, 8.13], [8.29, 2.72, 6.28], [5.19, 8.77, 10.07], [5.94, 5.04, 12.35], [9.67, 9.93, 11.94], [5.72, 0.52, 0.65], [1.18, 1.97, 9.4], [11.29, 11.75, 4.53], [5.62, 11.63, 8.02], [11.07, 8.22, 13.2], [13.75, 3.99, 12.69], [10.56, 1.29, 3.45], [6.93, 1.12, 7.54], [2.11, 5.73, 0.73], [0.79, 4.28, 8.41], [1.59, 2.3, 4.8], [3.74, 0.14, 12.91]], "Se": [[4.16, 11.32, 13.28], [11.16, 12.32, 7.71], [2.38, 4.18, 12.65], [2.31, 0.66, 1.08], [1.94, 12.3, 4.22], [3.93, 9.62, 3.32], [7.62, 13.16, 13.26], [13.46, 5.73, 0.6], [6.69, 12.88, 6.31], [2.15, 6.09, 9.39], [0.95, 7.8, 3.61], [6.94, 9.77, 8.58], [9.66, 7.69, 10.27], [10.78, 2.54, 11.26], [12.82, 1.2, 8.39], [2.57, 1.04, 7.53], [0.39, 10.94, 1.24], [13.1, 10.32, 5.71], [12.68, 0.27, 2.99], [11.41, 7.15, 5.62], [10.32, 3.1, 1.95], [4.71, 4.8, 6.8], [3.43, 7.67, 13.65], [6.07, 6.32, 10.03], [8.5, 0.58, 9.26], [13.09, 7.18, 8.5], [7.25, 3.32, 4.3], [9.26, 10.31, 5.52], [1.35, 9.48, 9.11], [13.6, 12.24, 10.93], [7.79, 6.79, 6.13], [3.94, 2.91, 10.22], [6.28, 2.76, 1.13], [8.8, 13.39, 3.37], [8.74, 4.32, 8.03], [13.22, 1.71, 13.12], [5.52, 12.84, 2.61], [3.92, 1.85, 4.49], [13.2, 8.38, 12.09], [3.65, 10.84, 6.92], [7.55, 9.23, 13.1], [4.9, 12.98, 9.9], [10.69, 11.73, 0.35], [10.47, 1.83, 5.78], [6.92, 2.95, 11.28]]}}, "density": {"method": "The volume that VASP's r²SCAN+rVV10 gave after the learned potential's quench.", "known_error": "It was about 4% under the measured density in 32 chalcogenide glasses and films.", "g_per_cm3": 4.83}, "thermal_conductivity": {"method": "Calculated by the harmonic theory of Allen and Feldman, in r²SCAN+rVV10 without spin, by our plane-wave PAW DFT code. That relaxed the cell's atoms again at its volume, to 0.003 eV/Å, and found its force constants by perturbation theory, at 300 eV and Γ. They were interpolated to 4×4×4 wavevectors. The long-ranged forces of the Born charges are left out in this cell, where the filled and empty levels at that k-point, which may be a defect's, lie within 0.5 eV, and the levels there are smeared by 0.05 eV. A mode's diffusivity sums its couplings to the others by the heat flux, and we gave that sum's delta function a Gaussian's standard deviation of 0.43 meV, which is four spacings of the lower half of the modes. The modes have Bose–Einstein statistics, and the structure is frozen at every temperature. Anharmonicity, the long free paths of sound waves, any electrons' heat and a film's interfaces are left out.", "known_error": "It usually reads low, and it failed its check on changes. For about 35 chalcogenide glasses and films at room temperature, it gave a median of about 0.75 of the measured value, and 0.6 to 1.15 for eight in ten. Most bulk selenides read about 0.7, as did Ge₂Sb₂Te₅, the best-measured film, while one laboratory's films and two Te-rich glasses mostly read high. It followed the changes among bulk Ge–Ga–Se glasses, but among like tellurides it did worse than assuming none. Other temperatures are unchecked, and many such glasses soften or crystallise below 600 K.", "at_300_k_w_per_m_k": 0.225, "along_x_y_and_z_at_300_k_w_per_m_k": [0.228, 0.22, 0.226], "by_temperature_w_per_m_k": {"100 K": 0.199, "150 K": 0.214, "200 K": 0.22, "250 K": 0.223, "300 K": 0.225, "400 K": 0.226, "500 K": 0.227, "600 K": 0.228}}, "run_times": ["r²SCAN+rVV10 relaxation, perturbation theory and Allen–Feldman sums in our DFT code (100 atoms): 817 s on 16 vCPUs (AMD EPYC)."]}